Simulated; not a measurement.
{"title": "F₂ breaking the Si–Si dimer bond of (*Si)₂(*SiH)SiH, on Si(100)-(2×1), with one H on each dimer atom", "sort": "cleavage of a dimer bond", "process": "chemical etching, by neutral molecules or atoms in a vacuum, with no ions, light or solvent", "equation": "(*Si)₂(*SiH)SiH + F₂(g) → (*Si)₂SiHF + *SiHF", "notation": "A star marks an atom that is bound to the rest of the solid, a dot a dangling bond, and (g) one molecule or atom in the gas.", "surface": "Si(100)-(2×1), with one H on each dimer atom.", "molecules": ["F₂, fluorine"], "series": [{"series": "A molecule breaks one of a surface atom's bonds (the proton's relay: none; the surface: Si(100)-(2×1), with one H on each dimer atom; the site: 1; the bond: to *SiH (a dimer bond); the atom's end groups: H; the atom's bonds to the solid: 3)", "what_changes": "the etchant", "here": "F₂"}, {"series": "A molecule breaks one of a surface atom's bonds (the etchant: F₂; the proton's relay: none; the surface: Si(100)-(2×1), with one H on each dimer atom; the site: 1; the atom's end groups: H; the atom's bonds to the solid: 3; the kind of bond: one to the solid)", "what_changes": "the bond", "here": "to *SiH (a dimer bond)"}, {"series": "A molecule breaks one of a surface atom's bonds (the etchant: F₂; the proton's relay: none; the surface: Si(100)-(2×1), with one H on each dimer atom; the site: 1; the bond: to *SiH (a dimer bond); the atom's bonds to the solid: 3)", "what_changes": "the atom's end groups", "here": "H"}, {"series": "A molecule breaks one of a surface atom's bonds (the etchant: F₂; the proton's relay: none; the surface: Si(100)-(2×1), with one H on each dimer atom; the site: 1; the bond: to *SiH (a dimer bond); the atom's end groups: H; the atom's bonds to the solid: 3)", "what_changes": "the reacting element", "here": "Si"}, {"series": "A molecule breaks one of a surface atom's bonds (the etchant: F₂; the proton's relay: none; the surface: Si(100)-(2×1), with one H on each dimer atom; the site: 1; the atom's end groups: H; the atom's bonds to the solid: 3; the kind of bond: one to the solid)", "what_changes": "the atom's replaced neighbours, and where an atom has unlike bonds the one that breaks", "here": "none, bond to *SiH (a dimer bond)"}, {"series": "A molecule breaks one of a surface atom's bonds (the etchant: F₂; the proton's relay: none; the surface: Si(100)-(2×1), with one H on each dimer atom; the site: 1; the bond: to *SiH (a dimer bond); the atom's end groups: H; the atom's bonds to the solid: 3)", "what_changes": "the O atoms in its back bonds", "here": "0"}, {"series": "A molecule breaks one of a surface atom's bonds (the etchant: F₂; the proton's relay: none; the surface: Si(100)-(2×1), with one H on each dimer atom; the site: 1; the bond: to *SiH (a dimer bond); the atom's end groups: H; the atom's bonds to the solid: 3)", "what_changes": "the dopant", "here": "none"}, {"series": "A molecule breaks one of a surface atom's bonds (the etchant: F₂; the proton's relay: none; the surface: Si(100)-(2×1), with one H on each dimer atom; the site: 1; the bond: to *SiH (a dimer bond); the atom's end groups: H; the atom's bonds to the solid: 3)", "what_changes": "the strain, in %", "here": "0"}, {"series": "A molecule breaks one of a surface atom's bonds (the etchant: F₂; the proton's relay: none; the atom's end groups: H; the atom's bonds to the solid: 3; the kind of bond: one to the solid)", "what_changes": "the surface and its site, and where an atom has unlike bonds the one that breaks", "here": "Si(100)-(2×1), with one H on each dimer atom; site 1; (*Si)₂(*SiH)SiH; bond to *SiH (a dimer bond)"}], "method": {"slab": "The slab was cut from the bulk crystal, with 7 atomic layers and an H-capped back. The lowest 2 layers and their H are held. For this record DFT relaxed all but the 32 held atoms of the slab's 80 (Si₅₆H₂₄), in a periodic cell of 10.87 by 10.87 Å at 90° (1.18 nm²) that is 25 Å high.", "dft": "Plane-wave PAW DFT, with a cutoff of 570 eV (around which the plane waves fade out), a 2×2 mesh of k-points shifted from Γ by 0.5 and 0.5 of a step, Gaussian smearing of 0.01 eV and a dipole correction. Each gas is one molecule in a box, at the same cutoff. Structures were converged on r²SCAN+rVV10's own forces, to 0.03 eV/Å unless a doubt says otherwise, by our optimiser, in which a learned potential only chooses the next point. Each energy is then a single point with a search for lower electronic states, magnetic ones included. The values in HSE06-D3(BJ), rev-vdW-DF2, RPBE and ωB97M-V are such single points on r²SCAN+rVV10's structures, and not those methods' own minima or saddles. RPBE has no dispersion term, so can put a state that dispersion binds, as it does a large adsorbed molecule, far too high.", "search": "Paths were searched with the potential PET-MAD (PET-MAD-S 1.6, learned from r²SCAN without spin), with D3(BJ) added. From 1 choice of reacting atoms it relaxed 80 poses with the bonds half made, tried to climb from 16 of them to saddles, and drove the bonds from 26 other starts, and found 4 paths, repeats included. One of the lowest paths was then tried in DFT. A path, or another reaction altogether, may exist. Beside those counts, a second search from 40 new starts, with another learned potential, offered DFT no further path. Paths that begin after some other reaction were refused. That was so for 4 of the first search's tries, so another reaction may come first. Products with no other broken bond were also sought from every side of the bond. In a further try DFT led the etchant to the bond along 1 open line, which PET-MAD had helped to choose. On a line, one of the etchant's atoms was held near points 0.2 Å apart while the rest relaxed roughly, and was then let go. Saddles were sought freely from the humps of any line that ended as asked. Of 1 start, none gave the step's new bonds with no other change, and 1 took the etchant to another atom or bond.", "zero_point_terms": "They are harmonic, from the vibrations of 12 atoms at and around the reacting bonds, with all the others held.", "warnings": "The optimiser's points go through the program's interface for dynamics, which can warn of a trajectory's energy whenever the search jumps to an unrelated structure. A real change of electronic state at a given structure shows against its single point, and is then listed as a doubt."}, "known_errors": ["Where 17 saddles from the same search were set against experiments, mostly for small molecules on silicon and metals, r²SCAN+rVV10's energy from the gas was off by 0.38 eV on average (70% of their mean size), and too low in 16. Against seven measured activation energies of eliminations from silanes, halodisilanes and germanes in the gas, r²SCAN+rVV10 with zero-point terms was off by 0.18 eV on average (8%), and missed our mark on the changes between like reactions (0.28 eV off, or about 100% of their mean size). On those molecules ωB97M-V (7%) and CCSD(T) (5%) met our marks. The highest step of one atom's removal didn't predict the measured activation energies of eight whole etches of Si and SiO₂, and missed our mark. Three of those, all by halogens or their atoms, had a stage for which no path to a stable product was found, and the other five were off by 0.8 eV on average (about 80%).", "In a random 44 steps with a whole barrier, a harder search from another seed moved that by a mean 0.04 eV (3%), and lowered no highest saddle by over 0.05 eV, but in two it found only a barrier 0.3 or 0.5 eV (5 or 48%) higher. Of eight with a partial or stray path, it lowered one by 1.05 eV (75% of those barriers' mean). Of 11 with no barrier, it gave a saddle in one. ", "Energies are electronic ones, extrapolated to no smearing, with no zero-point, thermal or entropy terms and no spin–orbit coupling. They hold for this slab and coverage, and the slab's size wasn't varied for this case."], "doubts": ["In this step both of the molecule's halves form new bonds. A step in which one atom is taken and the rest escapes as a radical wasn't searched, and may be easier.", "This is the flat monohydride, whereas a wafer that was last cleaned in HF is rougher and richer in H."], "reacting_bonds": {"mechanism_searched": "The reacting Si atom gains F, and the Si atom from which it parts gains F.", "where_the_product's_search_began": "directly", "bonds_to_form": ["Si49–F81", "Si52–F82"], "bonds_to_break": ["F81–F82", "Si49–Si52"]}, "outcome": "No path for this step was found, so the barrier is unknown. The search ended thus: “A fragment took another site first.” The product is the lowest that a separate search with the potential found, relaxed by DFT. That was the first search's, and a lower one was then found.", "values": [{"quantity": "barrier", "definition": "No path was found.", "eV": null}, {"quantity": "reaction energy", "definition": "The energy of the surface after the step less that of the reactants apart. It's negative where the step releases energy.", "eV": {"r²SCAN+rVV10": -7.86, "HSE06-D3(BJ)": -7.7, "rev-vdW-DF2": -7.5, "RPBE": -6.94, "ωB97M-V": -7.97}, "agreement": "The slab's 4 methods with dispersion agree on the sign, and span 0.47 eV, or 6% of r²SCAN+rVV10's value. RPBE, without dispersion, has the same sign as r²SCAN+rVV10.", "zero_point_term_to_add_eV": {"r²SCAN+rVV10": 0.09}}, {"quantity": "reaction energy to the lowest product found", "definition": "The same equation's energy, to the lowest product of a separate search over sites and conformers, which a learned potential proposed and DFT relaxed. No path to that product was calculated. This case's series take this value. Its route or site: directly. In it Si49 is bonded to H73, F81, Si48 and Si41; Si52 is bonded to H76, F82, Si43 and Si44; F81 is bonded to Si49; F82 is bonded to Si52.", "eV": {"r²SCAN+rVV10": -7.94, "HSE06-D3(BJ)": -7.77, "rev-vdW-DF2": -7.57, "RPBE": -6.98, "ωB97M-V": -8.06}, "agreement": "The slab's 4 methods with dispersion agree on the sign, and span 0.49 eV, or 6% of r²SCAN+rVV10's value. RPBE, without dispersion, has the same sign as r²SCAN+rVV10."}], "states": {"about": "All of these are r²SCAN+rVV10's, unless a key names another method. An atom's number is its place in the cell, and a bonded neighbour is any atom within about 1.3 times the sum of the covalent radii, which at a saddle can be a mere contact. Energies count from the surface before the step, with any arriving gas far away. Stiff vibrations are the harmonic ones above 1300 cm⁻¹, of the atoms around the reacting bonds alone. Bader's charges are left out where their basins were doubtful, and on a slab with covalent bonds between like atoms, where their signs can mislead. Löwdin's are on another scale, and are too positive by the electrons that their orbitals miss, as their mean shows. A slab's gap and edges are those of the whole thin slab at its k-points, surface states and underside included, so they aren't the material's own. Those points omit Γ, so they can overstate even the slab's gap, and serve only to compare states. Where a molecule has no bound empty level, its LUMO is a state of its box. The dipole is the whole cell's, and is positive where its positive end is on top.", "in_order": [{"state": "the surface before the step", "is": "a minimum", "lengths_Å": {"Si49–Si52": 2.41}, "stiff_vibrations_per_cm": [2154, 2162], "bonded_neighbours_Å": {"Si49": "H73 1.49, Si41 2.36, Si48 2.36, Si52 2.41", "Si52": "H76 1.49, Si43 2.36, Si44 2.36, Si49 2.41"}, "loewdin_charges_e": {"Si49": 0.15, "Si52": 0.15, "mean of all atoms": 0.04}, "gap_eV": {"r²SCAN+rVV10": 1.69, "HSE06-D3(BJ)": 2.12}, "band_edges_from_the_vacuum_eV": {"r²SCAN+rVV10": {"highest_filled": -5.24, "lowest_empty": -3.56}, "HSE06-D3(BJ)": {"highest_filled": -5.49, "lowest_empty": -3.37}}, "dipole_e_Å": 0.04}, {"state": "the arriving gas", "is": "a molecule of F₂", "lengths_Å": {"F81–F82": 1.4}, "bonded_neighbours_Å": {"F81": "F82 1.40", "F82": "F81 1.40"}, "loewdin_charges_e": {"F81": 0.02, "F82": 0.02, "mean of all atoms": 0.02}, "homo_lumo_gap_eV": {"r²SCAN+rVV10": 4.73, "HSE06-D3(BJ)": 7.19}}, {"state": "the surface after the step", "is": "a minimum", "energy_eV": -7.86, "lengths_Å": {"Si49–F81": 1.6, "Si52–F82": 1.6, "F81–F82": 2.66, "Si49–Si52": 4.34}, "stiff_vibrations_per_cm": [2159, 2160], "bonded_neighbours_Å": {"Si49": "H73 1.49, F81 1.60, Si48 2.35, Si41 2.35", "Si52": "H76 1.49, F82 1.60, Si44 2.35, Si43 2.35", "F81": "Si49 1.60", "F82": "Si52 1.60"}, "loewdin_charges_e": {"Si49": 0.82, "Si52": 0.82, "F81": -0.47, "F82": -0.47, "mean of all atoms": 0.04}, "gap_eV": {"r²SCAN+rVV10": 1.68, "HSE06-D3(BJ)": 2.12}, "band_edges_from_the_vacuum_eV": {"r²SCAN+rVV10": {"highest_filled": -5.56, "lowest_empty": -3.87}, "HSE06-D3(BJ)": {"highest_filled": -5.82, "lowest_empty": -3.7}}, "dipole_e_Å": -0.18}]}, "structures": {"about": "Positions in Å of the reacting groups and the atoms that hold them, with the vacuum along +z. The minima and saddles are r²SCAN+rVV10's. The slab is periodic in its plane, so two bonded atoms may be printed a cell apart.", "the surface before the step": "Si41 4.15 6.72 13.73; Si43 4.00 1.43 13.72; Si44 6.72 4.15 13.72; Si48 1.43 4.00 13.73; Si49 3.23 4.93 14.94; Si52 4.93 3.22 14.94; H73 2.85 5.30 16.34; H76 5.31 2.85 16.34", "the surface after the step": "Si41 4.13 6.76 13.73; Si43 4.02 1.39 13.73; Si44 6.76 4.13 13.73; Si48 1.39 4.02 13.73; Si49 2.54 5.62 15.02; Si52 5.61 2.55 15.02; H73 1.52 6.63 15.41; H76 6.62 1.54 15.45; F81 3.12 5.04 16.40; F82 5.00 3.16 16.38"}, "run_times": ["search for the step's paths with the learned potential PET-MAD and D3(BJ), 2 runs (82 atoms): 333 to 5,470 s each on 16 vCPUs (AMD EPYC).", "starts for a second search with the learned potential PET-MAD and D3(BJ), 2 runs (82 atoms): 168 to 230 s each on 8 vCPUs (AMD EPYC, Intel Xeon).", "searches for saddles and their ends with a learned potential, and not DFT, 2 runs (82 atoms): 83 to 316 s each on one shared H100.", "r²SCAN+rVV10 relaxation, with the learned potential PET-MAD choosing the steps, 5 runs (80 to 82 atoms): 23 to 69 s each on 16 vCPUs (AMD EPYC, Intel Xeon).", "r²SCAN+rVV10 single point, with a search for lower electronic states, 7 runs (80 to 82 atoms): 51 to 335 s each on 16 vCPUs (AMD EPYC, Intel Xeon).", "r²SCAN+rVV10 relaxation of a molecule in the DFT code, with the learned potential PET-MAD choosing the steps (2 atoms): 16 s on 8 vCPUs (AMD EPYC).", "r²SCAN+rVV10 single point of a molecule in the DFT code, with a search for lower electronic states (2 atoms): 18 s on 8 vCPUs (AMD EPYC).", "r²SCAN+rVV10 search for saddles and their ends in the DFT code, with the learned potential PET-MAD choosing the steps, 2 runs (82 atoms): 184 to 3,089 s each on 16 vCPUs (AMD EPYC).", "search for the lowest product with the learned potential PET-MAD and D3(BJ) (82 atoms): 110 s on 16 vCPUs (Intel Xeon).", "rev-vdW-DF2 single point of a molecule in the DFT code, with a search for lower electronic states (2 atoms): 8 s on 8 vCPUs (AMD EPYC).", "RPBE single point of a molecule in the DFT code, with a search for lower electronic states (2 atoms): 5 s on 8 vCPUs (AMD EPYC).", "HSE06-D3(BJ) single point of a molecule in the DFT code, with a search for lower electronic states (2 atoms): 14 s on 8 vCPUs (AMD EPYC).", "ωB97M-V single point of a molecule in the DFT code, with a search for lower electronic states (2 atoms): 33 s on 8 vCPUs (AMD EPYC).", "rev-vdW-DF2 single point, with a search for lower electronic states, 4 runs (80 to 82 atoms): 30 to 41 s each on 16 vCPUs (AMD EPYC).", "RPBE single point, with a search for lower electronic states, 4 runs (80 to 82 atoms): 23 to 45 s each on 16 vCPUs (AMD EPYC, Intel Xeon).", "HSE06-D3(BJ) single point, with a search for lower electronic states, 3 runs (80 to 82 atoms): 15 to 17 s each on one H200.", "ωB97M-V single point, with a search for lower electronic states, 2 runs (80 to 82 atoms): 36 to 40 s each on one H200.", "r²SCAN+rVV10 force constants by finite differences in the DFT code, 3 runs (80 to 82 atoms): 775 to 1,096 s each on 16 vCPUs (AMD EPYC 9755).", "r²SCAN+rVV10 force constants by finite differences in the DFT code (2 atoms): 20 s on 8 vCPUs (AMD EPYC).", "ωB97M-V single point, with a search for lower electronic states (82 atoms): 35 s on one H100.", "search for open lines to the bond with the learned potential PET-MAD and D3(BJ) (82 atoms): 719 s on 16 vCPUs (AMD EPYC).", "r²SCAN+rVV10 search for a direct attack in the DFT code, with the learned potential PET-MAD choosing the steps (82 atoms): 878 s on 16 vCPUs (Intel Xeon).", "search for an intact product with the learned potential PET-MAD and D3(BJ) (82 atoms): 408 s on 16 vCPUs (AMD EPYC).", "HSE06-D3(BJ) single point, with a search for lower electronic states (82 atoms): 277 s on 16 vCPUs (AMD EPYC).", "ωB97M-V single point, with a search for lower electronic states (82 atoms): 1,353 s on 16 vCPUs (AMD EPYC)."]}